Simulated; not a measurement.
{"title": "Dissociative adsorption, on bare Re(0001): CoCp(CO)₂ dissociates at its bond to CO", "sort": "dissociative adsorption", "process": "Steps of this sort occur in chemical vapour and atomic layer deposition. These molecules and this surface are one of many combinations that were calculated for comparison, and need not be a working process.", "equation": "CoCp(CO)₂ → Co(C₅H₅)(CO)* + CO*", "notation": "A star marks what is bound to the surface. Cp is cyclopentadienyl and CO is carbonyl.", "surface": "bare Re(0001)", "molecules": ["CoCp(CO)₂, dicarbonyl(cyclopentadienyl)cobalt"], "series": [{"series": "on several surfaces: CoCp(CO)₂ dissociates at its bond to CO", "what_changes": "the surface", "here": "bare Re(0001)"}], "method": {"slab": "The slab was cut from the bulk crystal, with 4 atomic layers. The lowest 2 are held at the bulk's places. The cell has r²SCAN+rVV10's own lattice constants. For this record DFT relaxed all but the 32 held atoms of the slab's 64 (Re₆₄), in a periodic cell of 11.01 by 11.01 Å at 120° (1.05 nm²) that is 27.5 Å high.", "dft": "Plane-wave PAW DFT in our DFT code, with a cutoff of 540 eV (around which the plane waves fade out), a 3×3 mesh of k-points centred on Γ, Gaussian smearing of 0.2 eV and a dipole correction. Each gas is one molecule in a box, at the same cutoff. Structures were converged on r²SCAN+rVV10's own forces, to 0.03 eV/Å unless a doubt says otherwise, by our optimiser, in which a learned potential only chooses the next point. Each energy is then a single point with a search for lower electronic states, magnetic ones included. The values in rev-vdW-DF2 and RPBE are such single points on r²SCAN+rVV10's structures, and not those methods' own minima or saddles. RPBE has no dispersion term, so can put a state that dispersion binds, as it does a large adsorbed molecule, far too high.", "search": "Paths were searched with the potential PET-MAD (PET-MAD-S 1.6, learned from r²SCAN without spin), with D3(BJ) added. From 4 choices of reacting atoms it relaxed 218 poses with the bonds half made, tried to climb from 32 of them to saddles, and drove the bonds from 20 other starts, and found 31 paths, repeats included. The choices were of these sorts: over one Re atom; with the molecule's Co brought to a Re atom bonded to nine Re, and its C to a Re atom bonded to nine Re. A second learned potential made 138 further searches for saddles and relaxed 200 poses of the adsorbed gas. One of the lowest paths was then tried in DFT. A lower path, or another reaction altogether, may exist. Any barrier between the gas and the path's start wasn't searched for in DFT.", "zero_point_terms": "They are harmonic, from the vibrations of 17 atoms at and around the reacting bonds, with all the others held. Each is for r²SCAN+rVV10's own states, and needn't suit a method whose value is between others."}, "known_errors": ["This sort of step missed our check against measurements. Against 10 barriers from the gas to the dissociation of H₂, CH₄ and NH₃ on elemental metals, derived from experiments, r²SCAN+rVV10 was off by 0.34 eV on average (55% of their mean size), and too low in 9. Of 24 differences over 0.3 eV between those cases, r²SCAN+rVV10 had the right sign in 24, and was off by 0.26 eV (35%) on average. Most of the references are for a rigid face, where ours relaxes. That of H₂ on Ru is on the way in from the gas, where ours is a later saddle. No precursor was checked.", "In 97 random steps of this kind, searched with one potential, a second search with twice the tries found a path more than 0.1 eV lower, or one with no barrier, in 16, where barriers averaged 0.9 eV. Three slower ones hadn't ended, and neither search can find a mechanism that wasn't among its routes.", "On our structures, mostly of non-metals, VASP's single points repeated 133 of r²SCAN+rVV10's barriers to 0.008 eV on average (1% of their mean size), and 159 reaction energies to 0.012 eV (1%). A finer k-mesh moved such values by under 0.01 eV on average (under 1%), and by 0.17 eV at most.", "Energies are electronic ones, extrapolated to no smearing, with no zero-point, thermal or entropy terms and no spin–orbit coupling. They hold for this slab and coverage, and the slab's size wasn't varied for this case."], "reacting_bonds": {"site_and_mechanism": "with the molecule's Co brought to a Re atom bonded to nine Re, and its C to a Re atom bonded to nine Re", "bonds_to_break": ["Co65–C78"], "pairs_that_the_search_drew_together": ["Co65–Re53", "C78–Re49"]}, "outcome": "No barrier was found along this path. DFT followed it downhill to the reacted state. It starts 0.72 eV below the reactants apart, with the gas's nearest atom 3.4 Å from one of the surface's. The gas can also stay whole, as the adsorbed complex, and the barrier from that is unknown.", "values": [{"quantity": "barrier from the path's start to its end", "definition": "No saddle was found, in r²SCAN+rVV10. The other methods didn't test that.", "eV": {"r²SCAN+rVV10": 0.0}}, {"quantity": "adsorption energy", "definition": "The energy of the adsorbed complex less that of the reactants apart. It's negative where the gas binds, before it reacts. Only places near the reacting sites were searched.", "eV": {"r²SCAN+rVV10": -3.94, "rev-vdW-DF2": -3.4, "RPBE": -1.45}, "agreement": "The slab's 2 methods with dispersion agree on the sign, and span 0.54 eV, or 14% of r²SCAN+rVV10's value. RPBE, without dispersion, has the same sign as r²SCAN+rVV10.", "zero_point_term_to_add_eV": {"r²SCAN+rVV10": -0.03}}, {"quantity": "reaction energy", "definition": "The energy of the path's end less that of the reactants apart. It's negative where the step releases energy. The product is the minimum in which this path ends, and may not be the lowest.", "eV": {"r²SCAN+rVV10": -4.17, "rev-vdW-DF2": -3.67, "RPBE": -1.82}, "agreement": "The slab's 2 methods with dispersion agree on the sign, and span 0.50 eV, or 12% of r²SCAN+rVV10's value. RPBE, without dispersion, has the same sign as r²SCAN+rVV10.", "zero_point_term_to_add_eV": {"r²SCAN+rVV10": -0.05}}, {"quantity": "reaction energy to the lowest product found", "definition": "The same equation's energy, to the lowest product of a separate search over sites and conformers, which a learned potential proposed and DFT relaxed. No path to that product was calculated. This case's series take this value. Its route or site, before it relaxed: over one Re atom. In it C78 is bonded to O79 and Re58.", "eV": {"r²SCAN+rVV10": -4.27, "rev-vdW-DF2": -3.77, "RPBE": -2.12}, "agreement": "The slab's 2 methods with dispersion agree on the sign, and span 0.50 eV, or 12% of r²SCAN+rVV10's value. RPBE, without dispersion, has the same sign as r²SCAN+rVV10."}], "states": {"about": "All of these are r²SCAN+rVV10's, unless a key names another method. An atom's number is its place in the cell, and a bonded neighbour is any atom within about 1.3 times the sum of the covalent radii, which at a saddle can be a mere contact. Energies count from the surface before the step, with any arriving gas far away. Where a molecule has no bound empty level, its LUMO is a state of its box. A d band's centre is taken from 10 eV below the Fermi level to 5 eV above. The dipole is the whole cell's, and is positive where its positive end is on top.", "in_order": [{"state": "the surface before the step", "is": "a minimum", "bonded_neighbours_Å": {"Re49": "9 Re at 2.62 to 2.75", "Re53": "9 Re at 2.62 to 2.75"}, "bader_charges_e": {"Re49": -0.08, "Re53": -0.08}, "work_function_eV": 5.12, "d_band_centres_from_the_fermi_level_eV": {"Re49": -0.62, "Re53": -0.62}, "dipole_e_Å": 0.11}, {"state": "the arriving gas", "is": "a molecule of CoC₇H₅O₂", "lengths_Å": {"Co65–C78": 1.71}, "bonded_neighbours_Å": {"Co65": "C76 1.71, C78 1.71, C67 2.05, C70 2.06, C69 2.09, C66 2.09, C68 2.09", "C78": "O79 1.15, Co65 1.71"}, "bader_charges_e": {"Co65": 0.68, "C78": 0.97}, "homo_lumo_gap_eV": {"r²SCAN+rVV10": 3.02}}, {"state": "the adsorbed complex", "is": "a minimum off the path, the lowest that was found with the gas whole, which may lie at another site", "energy_eV": -3.94, "lengths_Å": {"Co65–C78": 1.88, "C76–Re58": 2.19, "C78–Re54": 2.19}, "bonded_neighbours_Å": {"Re54": "C78 2.19, 9 Re at 2.66 to 2.84, Co65 2.70", "Re58": "C76 2.19, 9 Re at 2.66 to 2.84, Co65 2.70", "Co65": "C78 1.88, C76 1.88, C68 2.07, C70 2.07, C67 2.08, C66 2.08, C69 2.09, Re54 2.70, Re58 2.70, Re53 2.76", "C76": "O77 1.27, Co65 1.88, Re58 2.19, Re57 2.20, Re53 2.21", "C78": "O79 1.27, Co65 1.88, Re54 2.19, Re49 2.20, Re53 2.21"}, "bader_charges_e": {"Re54": 0.1, "Re58": 0.1, "Co65": 0.62, "C76": 0.15, "C78": 0.16, "sum over the atoms from the gas": -1.41}, "work_function_eV": 4.25, "dipole_e_Å": 0.61, "other_bonds_since_the_reactants": "Re49–O79, Re53–C76, Re53–C78, Re54–Co65, Re54–C78, Re57–C76, Re57–O77, Re58–Co65 and 1 more formed"}, {"state": "the path's start", "is": "no minimum, but the point from which DFT's free relaxation began, as the potential's search placed it", "energy_eV": -0.72, "lengths_Å": {"Co65–C78": 1.72, "Co65–Re53": 4.27, "C78–Re49": 3.74}}, {"state": "the path's end", "is": "a minimum", "energy_eV": -4.17, "lengths_Å": {"Co65–C78": 3.44, "Co65–Re53": 2.68, "C78–Re49": 2.22}, "bonded_neighbours_Å": {"Re49": "C78 2.22, 9 Re at 2.65 to 2.80", "Re53": "C78 2.03, C76 2.23, Co65 2.68, 9 Re at 2.72 to 2.89", "Co65": "C76 1.81, C67 2.06, C66 2.07, C70 2.08, C68 2.08, C69 2.10, Re58 2.50, Re57 2.56, Re53 2.68", "C78": "O79 1.19, Re53 2.03, Re49 2.22, Re52 2.27"}, "bader_charges_e": {"Re49": 0.07, "Re53": 0.32, "Co65": 0.42, "C78": 0.46, "sum over the atoms from the gas": -1.34}, "work_function_eV": 4.66, "dipole_e_Å": 0.38, "other_bonds_since_the_reactants": "Re52–C78, Re53–C76, Re53–C78, Re56–C76, Re56–O77, Re57–Co65, Re57–C76 and Re58–Co65 formed"}]}, "structures": {"about": "Positions in Å of the reacting groups and the atoms that hold them, with the vacuum along +z. The slab is periodic in its plane, so two bonded atoms may be printed a cell apart. The minima and saddles are r²SCAN+rVV10's.", "the path's start": "Re49 1.37 0.80 12.61; Re52 2.75 -1.59 12.61; Re53 4.13 0.80 12.63; Re56 5.50 -1.59 12.61; Re57 6.88 0.79 12.61; Re58 5.50 3.18 12.61; Co65 3.60 1.06 16.87; C66 4.11 1.79 18.77; C67 5.26 1.36 18.06; C68 5.39 2.15 16.86; C69 4.30 3.04 16.82; C70 3.49 2.79 17.99; H71 3.75 1.39 19.70; H72 5.93 0.57 18.36; H73 6.17 2.06 16.12; H74 4.09 3.75 16.04; H75 2.57 3.31 18.22; C76 3.89 -0.59 16.46; O77 4.08 -1.70 16.26; C78 1.98 1.02 16.29; O79 0.88 0.99 15.96", "the path's end": "Re49 1.34 0.80 12.66; Re52 2.71 -1.64 12.63; Re53 4.07 0.80 12.79; Re56 5.52 -1.63 12.66; Re57 6.96 0.79 12.66; Re58 5.49 3.21 12.66; Co65 5.71 1.76 14.68; C66 5.18 1.45 16.65; C67 6.59 1.60 16.54; C68 6.86 2.89 16.00; C69 5.60 3.54 15.78; C70 4.57 2.64 16.18; H71 4.66 0.56 16.97; H72 7.33 0.85 16.78; H73 7.83 3.31 15.80; H74 5.47 4.55 15.42; H75 3.51 2.83 16.11; C76 5.60 0.01 14.21; O77 5.57 -1.10 14.80; C78 2.78 0.04 14.17; O79 2.53 -0.24 15.30"}, "run_times": ["search for the step's paths with the learned potential PET-MAD and D3(BJ) (79 atoms): 1,197 s on 16 vCPUs (Intel Xeon).", "first guesses at the step's saddles with the learned potential PET-MAD and D3(BJ) (79 atoms): 345 s on 16 vCPUs (AMD EPYC).", "searches for saddles and their ends with a learned potential, and not DFT, 3 runs (79 atoms): 29 to 69 s each on one shared H100.", "turning groups about their bonds, with no energies: 2 s on 4 vCPUs (Intel Xeon).", "relaxations with a learned potential, and not DFT, 2 runs (79 atoms): 44 to 78 s each on one shared H100.", "checks of the proposed structures with the learned potential PET-MAD and D3(BJ), 2 runs (79 atoms): 23 to 114 s each on 8 vCPUs (AMD EPYC).", "r²SCAN+rVV10 relaxation in our DFT code, with the learned potential PET-MAD choosing the steps, 9 runs (64 to 79 atoms): 267 to 1,954 s each on 16 vCPUs (AMD EPYC, Intel Xeon).", "r²SCAN+rVV10 single point in our DFT code, with a search for lower electronic states, 11 runs (64 to 79 atoms): 721 to 2,925 s each on 16 vCPUs (AMD EPYC, AMD EPYC 9755, Intel Xeon).", "r²SCAN+rVV10 relaxation of a molecule in our DFT code, with the learned potential PET-MAD choosing the steps, 2 runs (15 atoms): 43 to 126 s each on 8 vCPUs (AMD EPYC).", "r²SCAN+rVV10 single point of a molecule in our DFT code, with a search for lower electronic states (15 atoms): 55 s on 8 vCPUs (AMD EPYC).", "r²SCAN+rVV10 search for saddles and their ends in our DFT code, with the learned potential PET-MAD choosing the steps (79 atoms): 2,969 s on 16 vCPUs (Intel Xeon).", "search for the lowest product with the learned potential PET-MAD and D3(BJ) (79 atoms): 259 s on 16 vCPUs (Intel Xeon).", "rev-vdW-DF2 single point in our DFT code, with a search for lower electronic states, 2 runs (64 to 79 atoms): 411 to 1,340 s each on 16 vCPUs (Intel Xeon).", "RPBE single point in our DFT code, with a search for lower electronic states, 2 runs (64 to 79 atoms): 566 to 726 s each on 16 vCPUs (Intel Xeon).", "rev-vdW-DF2 single point of a molecule in our DFT code, with a search for lower electronic states (15 atoms): 26 s on 8 vCPUs (AMD EPYC).", "RPBE single point of a molecule in our DFT code, with a search for lower electronic states (15 atoms): 24 s on 8 vCPUs (AMD EPYC).", "rev-vdW-DF2 single points on 2 structures in our DFT code, with a search for lower electronic states (79 atoms): 918 s on 16 vCPUs (Intel Xeon).", "RPBE single points on 2 structures in our DFT code, with a search for lower electronic states (79 atoms): 1,728 s on 16 vCPUs (Intel Xeon).", "r²SCAN+rVV10 force constants by finite differences in our DFT code, 3 runs (64 to 79 atoms): 833 to 7,164 s each on 16 vCPUs (Intel Xeon, Intel Xeon 6975P-C).", "r²SCAN+rVV10 force constants by finite differences in our DFT code (15 atoms): 540 s on 8 vCPUs (AMD EPYC)."]}